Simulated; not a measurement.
{"formula": "Ag2HP3O9", "space_group": "P-1", "property": "spin–orbit splittings at the band edges", "method": {"name": "r²SCAN with spin–orbit coupling", "program": "dft", "known_error": "In our tests on 11 semiconductors with no atom heavier than tellurium, r²SCAN's split-off energies were typically 5% under the measured ones (in Carrier and Wei, arXiv:cond-mat/0403409), while its gaps are usually too narrow, and its spin splittings have had only one test against measurement (Sakano et al., arXiv:1205.3005)."}, "notes": ["The bands, and so the gap, were made self-consistent with spin–orbit coupling, with no atom moved.", "The crystal has an inversion, which with time reversal keeps every level twofold, so no band's spins are split.", "Coordinates of k are in the reciprocal axes of the conventional cell.", "The remaining notes are on the crystal's structure and ground state.", "r²SCAN puts Cu's and Ag's filled d levels too high, so such a compound's gap is typically 0.8 to 1.5 eV too narrow, and can close."], "caution": "The crystal's structure or ground state is in some doubt; see the notes after the results.", "structure": {"cell": {"a": 6.727, "b": 7.313, "c": 7.587, "alpha": 88.92, "beta": 101.54, "gamma": 88.13}, "sites": [["Ag", "2i", 0.0605, 0.1198, 0.3673], ["Ag", "2i", 0.3952, 0.8681, 0.6107], ["H", "2i", 0.2958, 0.4434, 0.2641], ["P", "2i", 0.0381, 0.6347, 0.2467], ["P", "2i", 0.2718, 0.8782, 0.058], ["P", "2i", 0.3971, 0.3578, 0.7361], ["O", "2i", 0.0949, 0.7288, 0.4197], ["O", "2i", 0.0874, 0.7478, 0.0824], ["O", "2i", 0.138, 0.4426, 0.2415], ["O", "2i", 0.1943, 0.3993, 0.8147], ["O", "2i", 0.228, 0.9375, 0.8656], ["O", "2i", 0.2991, 0.0155, 0.2027], ["O", "2i", 0.3574, 0.2276, 0.5859], ["O", "2i", 0.4638, 0.7369, 0.0874], ["O", "2i", 0.4834, 0.539, 0.7074]], "relaxed_in": "r²SCAN", "starting_structure": "a guess, made by putting other elements into another crystal's structure, and relaxing or resizing it with learned potentials"}, "values": {"r²SCAN_gap_without_the_coupling_eV": 2.6, "r²SCAN_gap_with_the_coupling_eV": 2.56, "valence_top_at": "zone-boundary point k = (0, 0.5, 0.5)", "conduction_bottom_at": "Γ", "valence_spin_splitting_meV": 0, "valence_spin_splitting_coefficient_α_eV_Å": 0, "conduction_spin_splitting_meV": 0, "conduction_spin_splitting_coefficient_α_eV_Å": 0}, "ground_state": {"method": "r²SCAN", "program": "dft", "energy_above_hull_meV_per_atom": 7, "magnetic_order": "none"}, "notes_on_the_results": {"notes": ["Without the coupling, neither edge is a threefold level that lies clear of the other bands, so no split-off energy is given.", "The remaining notes are on the crystal's structure and ground state.", "The crystal's relaxation moved far from the starting structure."]}, "run_times": {"this_property": ["r²SCAN+SOC single point with band energies (30 atoms, 24 k-points, with a search for the band edges over many further k-points): 56 s on 16 vCPUs (Intel Xeon)."]}}